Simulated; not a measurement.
{"formula": "Ba2Ni(BO3)2", "space_group": "R-3m", "property": "electric field gradients and quadrupole couplings", "method": {"name": "r²SCAN+U (U = 2.4 eV on Ni)", "program": "our DFT code", "known_error": "In our tests on 74 crystals, none a known magnet or with a U, 83 quadrupole couplings lay typically 10% from the measured ones, but small ones can be far off, and in four salts with nearly degenerate d orbitals Fe's Mössbauer splittings were mostly 1.6 to 3 times too large."}, "notes": ["The gradients are for atoms at rest. Vzz is the tensor's principal value of largest size. A coupling is the size of eQVzz/h, for the isotope's tabulated quadrupole moment Q (Stone, IAEA, INDC(NDS)-0833, 2021).", "The gradient at Ni is less sure than the known error says. In our repeats of gradients over 0.3 × 10²¹ V/m² that passed our other checks, our DFT code's and VASP's sizes differed by over a quarter at 17 of 48 sites of Ni and 12 of 44 of Ir, against 4% of all others.", "The gradients are those of the magnetic state, whose order, uneven filling of the orbitals or slight distortion can give a site a gradient or an asymmetry that the structure's symmetry forbids. Where it makes a site's atoms differ, the largest is given. An NQR line leaves out the hyperfine field of that order, which would split it.", "The remaining notes are on the crystal's structure and ground state.", "In our tests on oxides of divalent Mn or Ni, the gap in r²SCAN with a U was mostly too narrow, by up to 1.8 eV.", "r²SCAN+U can choose the wrong magnetic order, or give one to a crystal that really has none."], "values": {"sites": {"Ba": {"Vzz_1e21_V_per_m2": 18.7, "asymmetry": 0.0, "isotope": "137Ba", "quadrupole_coupling_size_MHz": 106, "highest_NQR_line_MHz": 53.2}, "Ni": {"Vzz_1e21_V_per_m2": 0.29, "asymmetry": 0.13, "isotope": "61Ni", "quadrupole_coupling_size_MHz": 1.14, "highest_NQR_line_MHz": 0.573}, "B": {"Vzz_1e21_V_per_m2": 2.6, "asymmetry": 0.0, "Vzz_axis": "along c", "isotope": "11B", "quadrupole_coupling_size_MHz": 2.56, "highest_NQR_line_MHz": 1.28}, "O": {"Vzz_1e21_V_per_m2": -7.64, "asymmetry": 0.72, "isotope": "17O", "quadrupole_coupling_size_MHz": 4.73, "highest_NQR_line_MHz": 1.31}}}, "structure": {"cell": {"a": 5.343, "c": 16.49}, "sites": [["Ba", "6c", 0, 0, 0.2239], ["Ni", "3a", 0, 0, 0], ["B", "6c", 0, 0, 0.4096], ["O", "18h", 0.1498, 0.8502, 0.5901]], "relaxed_in": "r²SCAN+U (U = 2.4 eV on Ni)", "starting_structure": "a calculated one from the Open Quantum Materials Database"}, "ground_state": {"method": "r²SCAN+U", "program": "our DFT code", "energy_above_hull_meV_per_atom": 5, "magnetic_order": "antiferromagnetic"}, "repeats": [{"of": "a calculation of field gradients", "report": ["Electric field gradients at B, by VASP in r²SCAN+U, for the crystal at rest. Vzz is the tensor's principal value of largest size, in 10²¹ V/m², and η its asymmetry. C_Q is the size of eQVzz/h, for ¹¹B, which has spin 3/2 and Q = +40.59 mb. Every atom is held where it was in our DFT code's calculation of the field gradients.", "B: Vzz = +3.33 along c and η = 0.00, so ¹¹B has C_Q = 3.27 MHz and its NQR line at 1.63 MHz.", "Vzz at other sites: Ba +18.3, Ni +0.34, O −7.68.", "In our tests in r²SCAN, gradients of over 10²¹ V/m² differed between the two codes by 2.5% in the median, and by 14% or more at one site in ten.", "The number of sites follows from the structure, which the repeat holds, so it isn't checked."], "run_times": {"this_calculation": ["Our DFT code, r²SCAN+U single point (22 atoms, 36 k-points, spin-polarised): 17 s on 4 vCPUs (AMD EPYC).", "Our DFT code, r²SCAN+U single point (22 atoms, 150 k-points, spin-polarised): 19 s on 16 vCPUs (AMD EPYC)."]}}], "notes_on_the_results": {"notes": ["By Löwdin's projections, B's p orbital along the axis of Vzz holds 0.56 electrons, and the two across it 0.65 each on average. These counts move charge from anions to cations, so they compare only between sites with like neighbours, and to about 0.03 electron. In our tests an imbalance of under 0.2 electron followed the gradient poorly."]}, "run_times": {"this_property": ["Our DFT code, r²SCAN+U single point with electric field gradients (22 atoms, 160 k-points, spin-polarised): 20 s on 16 vCPUs (AMD EPYC).", "Our DFT code, r²SCAN+U single point (22 atoms, 160 k-points, spin-polarised): 16 s on 16 vCPUs (AMD EPYC).", "Together these used 9.6 vCPU-minutes."]}}